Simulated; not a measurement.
{"formula": "BaWO4", "space_group": "I4_1/a", "property": "the optical frequencies, with the atoms that move in each", "method": {"name": "lattice dynamics at Γ, starting from the crystal as relaxed in HSE06+D3", "program": "our DFT code", "run_in": "HSE06+D3", "as_run": ["Our DFT code calculated the vibrations at Γ by perturbation theory in HSE06+D3, for the relaxed crystal. The force constants come from a coarser k-mesh than usual, and are corrected by the change that r²SCAN shows between the two."], "in_general": "The harmonic frequencies at the zone centre of the primitive cell are calculated in the ground state's own method and magnetic order, for a metal or an insulator. They leave out the longitudinal shift, anharmonicity and the rest of the zone, so they can't show that a crystal is stable. Against 15 or more crystals' measurements, r²SCAN's and HSE06's highest frequency was typically 2 or 3% off, more if soft. Our DFT code gives the force constants, or VASP the forces on displaced atoms, from which our own scripts take them. The scripts impose the crystal's symmetry and the acoustic sum rule, and find the modes."}, "notes": ["Our DFT code calculated the vibrations at Γ by perturbation theory in HSE06+D3, for the relaxed crystal. The force constants come from a coarser k-mesh than usual, and are corrected by the change that r²SCAN shows between the two."], "structure": {"origin_choice": 2, "cell": {"a": 5.599, "c": 12.533}, "sites": [["Ba", "4a", 0, 0.25, 0.125], ["W", "4b", 0, 0.25, 0.625], ["O", "16f", 0.1268, 0.0197, 0.704]], "relaxed_in": "HSE06+D3", "starting_structure": "a calculated one from the Materials Project"}, "values": {"lowest_optical_vibration_at_Γ_in_cm⁻¹": 64, "highest_vibration_at_Γ_without_the_longitudinal_shift_in_cm⁻¹": 967}, "notes_on_the_results": {"notes": ["Optical vibrations at Γ in cm⁻¹, each with the element that has the largest share of its kinetic energy: 64 (73% W), 81 (×2, 42% W), 105 (×2, 56% Ba), 107 (×2, 51% O), 119 (63% Ba), 136 (87% Ba), 138 (×2, 57% O), 163 (100% O), 202 (×2, 89% O), 213 (100% O), 271 (90% O), 308 (×2, 88% O), 335 (99% O), 338 (100% O), 359 (96% O), 362 (×2, 93% O), 389 (98% O), 398 (100% O), 817 (×2, 88% O), 823 (89% O), 829 (×2, 88% O), 852 (87% O), 966 (100% O), 967 (100% O). In a polar crystal these are the transverse frequencies.", "Each element's frequency in cm⁻¹, if one of its atoms moved in every primitive cell, all in step, with the other atoms held, as a root mean square over sites and directions: Ba 106, W 314 and O 532. The root mean square of all the frequencies at Γ, with the three acoustic ones as zero, is 455 cm⁻¹."]}, "run_times": {"this_calculation": ["Our DFT code, HSE06+D3 DFPT Γ-point phonons with their ground state (12 atoms, 3×3×3 k-mesh): 28 min on 16 vCPUs (Intel Xeon).", "Our DFT code, r²SCAN DFPT Γ-point phonons with their ground state, 2 runs (12 atoms): 59 s (3×3×3 k-mesh) and 75 s (4×4×4 k-mesh) on 16 vCPUs (AMD EPYC).", "Together these used 8.0 vCPU-hours."]}}